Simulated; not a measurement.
{"formula": "Na2ZnGe", "space_group": "Cmcm", "property": "plasma frequency and Fermi velocity", "method": {"name": "r²SCAN", "program": "The DFT code and BoltzTraP2 26.3.1", "known_error": "In our tests on 28 metals, its plasma frequencies missed the measured ones by 13% in the median and were mostly too high, most of all in the magnets Fe and FeSn, at 1.7 and 2.6 times the measured."}, "notes": ["BoltzTraP2 interpolated the bands from 490 irreducible k-points. The sums over the Fermi surface are at 300 K, without spin–orbit coupling. The plasma frequency is Drude's, unscreened. All electrons are taken to have one mean free path λ, which isn't calculated. Correlations that make electrons heavier are left out."], "caution": "Some of these results are doubtful; see the notes after them.", "values": {"plasma_frequency_eV": 0.73, "rms_fermi_velocity_1e5_m_per_s": 2.81, "resistivity_times_mean_free_path_1e-16_ohm_m2": 273, "lowest_plasma_frequency_eV": 0.43, "highest_plasma_frequency_eV": 0.94, "resistivity_times_mean_free_path_along_best_axis_1e-16_ohm_m2": 172, "resistivity_times_mean_free_path_along_worst_axis_1e-16_ohm_m2": 606}, "structure": {"cell": {"a": 9.146, "b": 7.387, "c": 5.43}, "sites": [["Na", "8g", 0.1743, 0.3579, 0.25], ["Zn", "4a", 0, 0, 0], ["Ge", "4c", 0, 0.7316, 0.25]], "relaxed_in": "r²SCAN", "starting_structure": "a measured one from the Crystallography Open Database"}, "ground_state": {"method": "r²SCAN", "program": "dft", "energy_above_hull_meV_per_atom": 0, "magnetic_order": "none"}, "notes_on_the_results": {"notes": ["The plasma frequency is 0.94 eV along c, 0.73 along a and 0.43 along b, with a root mean square of 0.73. On their own k-mesh, these sums have 0.060 states per eV and atom at the Fermi level.", "The resistivity times λ is 172 × 10⁻¹⁶ Ω m² along c, 286 along a and 606 along b, with a harmonic mean of 273.", "In this method it has few carriers, whose number rests on a slight overlap of the bands, so these figures are only rough.", "The remaining notes are on the crystal's structure and ground state.", "Learned potentials relaxed some other structures of this formula and put them higher, and DFT didn't calculate them, so one may still be lower."]}, "run_times": {"this_property": ["r²SCAN single point with band energies (8 atoms, 240 k-points, bands at 80 k-points): 13 s on 4 vCPUs (AMD EPYC).", "r²SCAN single point with band energies, 4 runs (8 atoms, 240 k-points): from 9 s (bands at 200 k-points) to 24 s (bands at 490 k-points) on 16 vCPUs, summing to 63 s.", "BoltzTraP2, band interpolation and Boltzmann transport, 3 runs (8 atoms, 3 bands): from 3 s (80 irreducible k-points) to 4 s (490 irreducible k-points) on 4 vCPUs (AMD EPYC), summing to 11 s.", "Together these used 18 vCPU-minutes."]}}